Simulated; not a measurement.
{"formula": "PaH3F9", "space_group": "Cc", "property": "electric field gradients and quadrupole couplings", "method": {"name": "r²SCAN+rVV10", "program": "dft", "known_error": "In our tests on 74 crystals, none a known magnet or with a U, 83 quadrupole couplings lay typically 10% from the measured ones, but small ones can be far off, and in four salts with nearly degenerate d orbitals Fe's Mössbauer splittings were mostly 1.6 to 3 times too large."}, "notes": ["The gradients are for atoms at rest. Vzz is the tensor's principal value of largest size. A coupling is the size of eQVzz/h, for the isotope's tabulated quadrupole moment Q (Stone, IAEA, INDC(NDS)-0833, 2021). A site's number counts its element's sites in the structure's order.", "Spin–orbit coupling is left out, which can move the gradients at and beside Pa. In our tests it moved some heavy elements' by next to nothing, and Bi's in Bi₂Se₃ by over half.", "The gradients are those of the magnetic state, whose order, uneven filling of the orbitals or slight distortion can give a site a gradient or an asymmetry that the structure's symmetry forbids. Where it makes a site's atoms differ, the largest is given. An NQR line leaves out the hyperfine field of that order, which would split it.", "Our tests had no ²H.", "The remaining notes are on the crystal's structure and ground state.", "Few compounds of Pa have been made, so a missing competing phase is likelier than usual.", "Where the moments lie on non-metals, the gap in r²SCAN+rVV10 can be far narrower than a hybrid functional's.", "With spin–orbit coupling a gap in r²SCAN+rVV10 is usually too narrow, so it needn't be nearer the real one than the gap without.", "r²SCAN+rVV10 can choose the wrong magnetic order, or give one to a crystal that really has none."], "caution": "The crystal's structure or ground state is in some doubt; see the notes after the results.", "values": {"sites": {"Pa": {"Vzz_1e21_V_per_m2": null}, "H1": {"Vzz_1e21_V_per_m2": 2.15, "asymmetry": 0.07, "Vzz_axis": "towards a neighbouring F", "isotope": "2H", "quadrupole_coupling_size_MHz": 0.149, "highest_NQR_line_MHz": 0.114}, "H2": {"Vzz_1e21_V_per_m2": 2.63, "asymmetry": 0.05, "Vzz_axis": "along b (towards a neighbouring F)", "isotope": "2H", "quadrupole_coupling_size_MHz": 0.182, "highest_NQR_line_MHz": 0.139}, "H3": {"Vzz_1e21_V_per_m2": 1.79, "asymmetry": 0.12, "Vzz_axis": "towards a neighbouring F", "isotope": "2H", "quadrupole_coupling_size_MHz": 0.124, "highest_NQR_line_MHz": 0.097}, "F1": {"Vzz_1e21_V_per_m2": 6.1, "asymmetry": 0.6}, "F2": {"Vzz_1e21_V_per_m2": 18.5, "asymmetry": 0.44}, "F3": {"Vzz_1e21_V_per_m2": 7.88, "asymmetry": 0.46}, "F4": {"Vzz_1e21_V_per_m2": 2.9, "asymmetry": 0.18}, "F5": {"Vzz_1e21_V_per_m2": -19.0, "asymmetry": 0.21}, "F6": {"Vzz_1e21_V_per_m2": 2.83, "asymmetry": 0.33}, "F7": {"Vzz_1e21_V_per_m2": 30.8, "asymmetry": 0.23}, "F8": {"Vzz_1e21_V_per_m2": 17.5, "asymmetry": 0.25}, "F9": {"Vzz_1e21_V_per_m2": 6.98, "asymmetry": 0.31}}}, "structure": {"cell": {"a": 12.86, "b": 8.001, "c": 8.52, "beta": 126.74}, "sites": [["Pa", "4a", 0, 0.0675, 0], ["H", "4a", 0.0281, 0.4025, 0.8411], ["H", "4a", 0.0886, 0.4077, 0.2674], ["H", "4a", 0.1873, 0.269, 0.6499], ["F", "4a", 0.0707, 0.2298, 0.2468], ["F", "4a", 0.0899, 0.4699, 0.7712], ["F", "4a", 0.1201, 0.1535, 0.6619], ["F", "4a", 0.1719, 0.1172, 0.048], ["F", "4a", 0.2361, 0.3577, 0.6316], ["F", "4a", 0.3156, 0.3587, 0.375], ["F", "4a", 0.4004, 0.2951, 0.8758], ["F", "4a", 0.4808, 0.147, 0.3895], ["F", "4a", 0.4436, 0.4541, 0.2011]], "relaxed_in": "r²SCAN+rVV10", "starting_structure": "a calculated one from the Alexandria database"}, "ground_state": {"method": "r²SCAN+rVV10", "program": "dft", "energy_above_hull_meV_per_atom": 88, "magnetic_order": "ferromagnetic", "kind_of_order_is_decided_in_this_method": false}, "notes_on_the_results": {"notes": ["In 10²¹ V/m², Vzz comes out as −38.9 (asymmetry 0.44) at Pa. That isn't given as a value, since the f shell may be partly filled, and this calculation can't be relied on for which of its orbitals are filled.", "The remaining notes are on the crystal's structure and ground state.", "The crystal's relaxation moved far from the starting structure.", "The magnetic order is undecided, since the lowest states are too close to rank with confidence."]}, "run_times": {"this_property": ["r²SCAN+rVV10 single point with electric field gradients (26 atoms, 128 k-points, spin-polarised): 86 s on 16 vCPUs (Intel Xeon)."]}}